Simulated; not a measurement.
{"formula": "YPt9In2", "space_group": "P4/mmm", "property": "optical response and colour of a metal", "method": {"name": "r²SCAN", "program": "our DFT code", "known_error": "In our tests on 21 metals, its reflectance near 633 nm missed the measured one by 4 percentage points in the median, but by 19 to 28 in copper, TiN and AuAl₂, and in an earlier test by 38 in VN."}, "notes": ["The spectrum is that of independent particles, without local fields or spin–orbit coupling. The free electrons' damping isn't calculated, but taken as 0.1 eV. The transitions between bands are smeared by 0.1 eV, and their lifetimes, which would smooth peaks and dips, are left out.", "A reflectance is a flat surface's at normal incidence, and the colour is that of its mirror reflection in daylight. They and ε are means over polarisations. The film is free-standing and has that mean ε, and the sunlight is AM1.5G. The sphere is far smaller than the wavelength, and a value for a range is a mean over photon energy.", "The lowest plasmon is taken as the first energy at which ε₁ rises through zero with an ε₂ under 2, or under 5 if that zero is sharp. The strongest peak of energy loss can lie far higher. Over 8 eV ε₁ often grazes zero, so the plasmon can be many eV wide, and another zero could have counted. Its energy hasn't been tested against measurement."], "structure": {"cell": {"a": 4.049, "c": 12.085}, "sites": [["Y", "1a", 0, 0, 0], ["Pt", "1c", 0.5, 0.5, 0], ["Pt", "2e", 0, 0.5, 0.5], ["Pt", "2h", 0.5, 0.5, 0.3361], ["Pt", "4i", 0, 0.5, 0.172], ["In", "2g", 0, 0, 0.3369]], "relaxed_in": "r²SCAN", "starting_structure": "a calculated one from the Alexandria database"}, "values": {"unscreened_plasma_energy_of_free_electrons_eV": 3.9, "least_unscreened_plasma_energy_over_polarisations_eV": 3.34, "polarisation_of_plasmon_and_onset": "across c", "lowest_plasmon_eV": 22.02, "interband_onset_eV": null, "reflectance_percent": {"450 nm": 63, "550 nm": 62, "633 nm": 61, "650 nm": 61}, "permittivity_at_633_nm": {"ε1": 2.4, "ε2": 35}, "interband_ε2": {"0.5 eV": 37, "0.75 eV": 63, "1 eV": 47, "1.25 eV": 26, "1.5 eV": 22, "2 eV": 34, "3 eV": 14, "5 eV": 7.7}, "colour_CIELAB": {"L*": 83, "a*": -2, "b*": -1, "C*": 2}, "sunlight_absorbed_by_an_opaque_piece_percent": 39, "daylight_through_a_10_nm_film_percent": 13, "width_of_hyperbolic_range_eV": 0.0, "absorption_of_a_small_sphere_in_water_um2_per_um3": {"400 to 700 nm": 11, "700 to 1350 nm": 4.4}, "mean_interband_ε2_from_800_to_2500_nm": 41}, "ground_state": {"method": "r²SCAN", "program": "our DFT code", "energy_above_hull_meV_per_atom": 1, "magnetic_order": "none"}, "repeats": [{"of": "a metal's optical spectrum", "report": ["Where the record gives no value, any figure that this repeat has for it isn't a value either.", "Optical spectrum by independent particles, in VASP with r²SCAN, on the structure that r²SCAN relaxed in our DFT code, without local fields or spin–orbit coupling. It takes from our DFT code what the highest bands add to ε₁. The free electrons' damping isn't calculated, but taken as 0.1 eV. VASP smears the transitions by 0.25 eV, against 0.1 in our DFT code, so more of the lowest ones' absorption can show at 0.5 eV.", "The free electrons' plasma energy is 3.84 eV (4.2 across c and 3.0 along c). The plasmon is given for light polarised across c, where the crystal conducts best. That polarisation's ε₁ first rises through zero at 1.17 eV, but with an ε₂ of 32 that is too damped to count as a plasmon. The lowest zero that is sharp, or has little loss, is the plasmon at 21.94 eV.", "The transitions between bands give a mean ε₂ of 50 at 0.5 eV, 45 at 1 eV, 32 at 2 eV, 14 at 3 eV and 7.6 at 5 eV. Up to 8 eV, it has a peak of 32 at 1.9 eV. For light polarised across c, their ε₂ is already over 1 at 0.3 eV, the lowest energy that is looked at, so no onset is given. A clear window, in which it stays under 1 just above the plasmon, is looked for only where the plasmon lies under 5 eV.", "At 633 nm (1.96 eV) the mean ε is 4.1 + 32i, which carries no surface plasmon at this wavelength, so that the quality −ε₁/ε₂ counts as 0, and a flat surface reflects 59%, as a mean over polarisations. By axis it reflects 61% across c and 57% along c, a contrast of 4 points.", "It reflects 63% at 450 nm, 61% at 550 nm and 59% at 650 nm. In daylight that is a lightness L* of 83, with a* = −2 (red is positive and green negative) and b* = −1 (yellow is positive and blue negative), for a chroma of 2.", "An opaque piece absorbs 39% of sunlight (AM1.5G), and a free film 10 nm thick, with its ε averaged over directions, would pass 13% of daylight.", "A sphere of it in water, far smaller than the wavelength, has a cross-section for absorption, in μm² for each μm³, of 11 from 400 to 700 nm and 4.2 from 700 to 1350 nm, as means over photon energy. It has no strong, clear peak between 0.5 and 5 eV, but rises to 62 by 5 eV. The sphere's plasmon needs ε₁ near −3.5 and a small ε₂.", "From 800 to 2500 nm the transitions between bands give a mean ε₂ of 41. Within that range their ε₂ is 50 at 0.5 eV, 53 at 0.75 eV, 45 at 1 eV, 31 at 1.25 eV and 26 at 1.5 eV.", "From 0.49 eV to 0.96 eV, ε₁ is negative for one polarisation and positive for another, and that is the widest of several such stretches. But to count as hyperbolic it has to be larger in size than ε₂ in both, and no such range is 0.05 eV wide. Within that stretch it comes nearest at 0.57 eV, where ε is −12 + 55i across c and 13 + 62i along c.", "These values are from the mean of the spectra on several k-meshes, whose plasma energies are 3.8, 3.8 and 3.9 eV."]}], "notes_on_the_results": {"notes": ["The free electrons' plasma energy is 3.90 eV (4.2 across c and 3.3 along c). The plasmon is given for light polarised across c, where the crystal conducts best. That polarisation's ε₁ first rises through zero at 0.60 eV, but with an ε₂ of 55 that is too damped to count as a plasmon. The lowest zero that is sharp, or has little loss, is the plasmon at 22.02 eV.", "Up to 8 eV, the mean ε₂ of the transitions between bands has local peaks of 63 at 0.8 eV and 37 at 1.9 eV. For light polarised across c, the ε₂ of the transitions between bands is already over 1 at 0.3 eV, the lowest energy that is looked at, so no onset is given. A clear window, in which it stays under 1 just above the plasmon, is looked for only where the plasmon lies under 5 eV.", "At 633 nm, by axis, ε is −0.92 + 38i across c and 9.1 + 28i along c. Depending on the polarisation, it reflects 64% across c and 55% along c, a contrast of 8 points by the unrounded values.", "Between 0.5 and 5 eV, a small sphere of it in water absorbs with its most prominent peak at 1.48 eV, where its cross-section for each volume is 5.8 μm² per μm³ and ε is 0.55 + 23i for the polarisation that absorbs most. By 5 eV that cross-section has risen further, to 61. The sphere's plasmon needs ε₁ near −3.5 and a small ε₂.", "From 6.12 eV to 6.41 eV, ε₁ is negative for one polarisation and positive for another, and that is the widest of several such stretches. But to count as hyperbolic it has to be larger in size than ε₂ in both, and no such range is 0.05 eV wide. Within that stretch it comes nearest at 6.22 eV, where ε is −0.17 + 6.3i across c and 0.16 + 6.3i along c."]}, "run_times": {"this_property": ["Our DFT code, r²SCAN single point with independent-particle optics (12 atoms, 288 k-points, 211 bands, k·p interpolation between the k-points): 2.6 min on 4 vCPUs (AMD EPYC)."]}}